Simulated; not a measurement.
{"formula": "Ba2Ge2Bi", "space_group": "P4/mbm", "property": "orbital make-up of the electronic states", "method": {"name": "r²SCAN+rVV10, with Löwdin's projections of the states", "program": "our DFT code", "known_error": "In our tests on 61 crystals, our DFT code and VASP agreed within 0.05 eV on a centre and 1 point on a share nine times in ten, but another choice of orbitals often changes a share by 10 to 60% of itself, and typically moves a centre by 0.1 eV, or by 0.3 for an early metal's d and 0.7 for a metal's p."}, "notes": ["Our DFT code projects the states on free atoms' orbitals, made orthogonal by Löwdin's method, and our own script averages over energy, so counts and shares are approximate.", "A shell's centre is the mean energy of the middle 80% of its filled states, over all its element's atoms, and its marks are the means around their 10% and 90% points. Its count includes its share of the bonds, so a formally empty shell has one too.", "Energies are from the Fermi level, and states are counted down to −17 eV. A shell may have gaps between its marks, so its centre is a mean and needn't be a level. Weight in a distant band can pull a mark far out, and the centre too.", "Densities of states are of both spins, and are converged to about 5%, except beside narrow peaks and in dips. Those at the Fermi level are averaged over about 0.1 eV, so beside a steep edge they take in its tail.", "The rest of the states lies in shells that aren't named, such as most elements' outer s, or in no orbital, as between the atoms. Most metals' empty p shells aren't projected on, so their neighbours' counts and shares take in part of that weight.", "The empty d shell of Ba is projected on for the shares, and not for the counts.", "The d shell of Ba is wide enough to take in part of the neighbours' states, so its weight at the Fermi level can be too high.", "These states are calculated without spin–orbit coupling, which would split Ba 5p and Bi 6p."], "values": {"filled_shells": {"Ba 5p": {"electrons_per_atom": 6.0, "centre_eV": -13.59, "lower_mark_eV": -13.9, "upper_mark_eV": -12.9}, "Ge 4s": {"electrons_per_atom": 1.7, "centre_eV": -7.75, "lower_mark_eV": -9.7, "upper_mark_eV": -4.7}, "Ge 4p": {"electrons_per_atom": 3.3, "centre_eV": -1.77, "lower_mark_eV": null, "upper_mark_eV": -0.3}, "Bi 6s": {"electrons_per_atom": 1.9, "centre_eV": -10.68, "lower_mark_eV": -11.2, "upper_mark_eV": -7.0}, "Bi 6p": {"electrons_per_atom": 3.7, "centre_eV": -2.17, "lower_mark_eV": -4.9, "upper_mark_eV": -1.0}}, "states_at_the_fermi_level_per_eV_per_atom": 0.33, "mean_states_per_eV_per_atom_in_ranges_from_the_fermi_level": {"−1.5 to 0 eV": 0.66, "−0.3 to 0 eV": 0.48, "0 to 0.3 eV": 0.32, "0 to 1.5 eV": 0.42}, "shares_at_the_fermi_level_percent": {"Ge 4p": 47, "Ba 5d": 32, "Bi 6p": 13, "Ge 4s": 3, "Bi 6s": 2, "the rest": 4}, "states_at_the_fermi_level_per_eV_per_atom_of_its_element": {"Ba 5d": 0.26, "Ge 4s": 0.023, "Ge 4p": 0.39, "Bi 6s": 0.04, "Bi 6p": 0.21}}, "structure": {"cell": {"a": 8.032, "c": 4.94}, "sites": [["Ba", "4g", 0.1822, 0.6822, 0], ["Ge", "4h", 0.39, 0.89, 0.5], ["Bi", "2b", 0, 0, 0.5]], "relaxed_in": "r²SCAN+rVV10", "starting_structure": "a calculated one from the Alexandria database"}, "ground_state": {"method": "r²SCAN+rVV10", "program": "our DFT code", "energy_above_hull_meV_per_atom": 114, "magnetic_order": "none"}, "notes_on_the_results": {"notes": ["Part of Ge 4p lies far down, among the s bands, which pull its lower mark down to −6.6 eV, so that isn't given as a value.", "Within 1.5 eV of the Fermi level the density of states, per eV and atom and averaged over about 0.1 eV, is highest (1.18) at −1.40 eV. It stays above half of that from −2.08 to −1.23 eV, which reaches beyond those 1.5 eV. Within 1.5 eV of the Fermi level it is lowest (0.31) at +0.10 eV."]}, "run_times": {"this_property": ["Our DFT code, r²SCAN+rVV10 single point with density of states, 2 runs (10 atoms, 175 k-points, 832-point k-mesh for the density of states): 22 to 29 s each on 16 vCPUs (Intel Xeon).", "Of these, the runs added for the analysis of the shells (methods run: r²SCAN+rVV10) used 5.9 vCPU-minutes.", "Of these, the runs added for the analysis of the Fermi level (methods run: r²SCAN+rVV10) used 7.7 vCPU-minutes.", "A calculation may also rest on runs that weren't added for it."]}}